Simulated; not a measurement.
{"formula": "CaSn2GeTe4", "space_group": "P2/m", "property": "band gap", "method": {"name": "HSE06, without phonons or spin–orbit coupling, but for the values that name the coupling", "program": "dft"}, "notes": ["The change that spin–orbit coupling makes to the gap is from HSE06 made self-consistent with it.", "The gap with the coupling is the one to compare with measurement.", "In our tests on 16 gaps under 4 eV, HSE06 with the coupling was 0.2 eV narrower than measured on average, and it can be 1 eV narrower in an ionic crystal.", "Coordinates of k are in the reciprocal axes of the conventional cell.", "The remaining notes are on the crystal's structure and ground state.", "The ground state's two gaps alone don't show whether spin–orbit coupling has inverted the bands."], "structure": {"cell": {"a": 7.672, "b": 4.413, "c": 7.689, "beta": 109.41}, "sites": [["Ca", "1a", 0, 0, 0], ["Sn", "1e", 0.5, 0.5, 0], ["Sn", "1g", 0.5, 0, 0.5], ["Ge", "1f", 0, 0.5, 0.5], ["Te", "2m", 0.238, 0, 0.7386], ["Te", "2n", 0.2428, 0.5, 0.2552]], "relaxed_in": "r²SCAN+rVV10", "starting_structure": "a calculated one from the Alexandria database"}, "values": {"band_gap_eV": 0.51, "gap_type": "indirect", "valence_top_at": "zone-boundary point k = (0.5, 0, 0)", "conduction_bottom_at": "zone-boundary point k = (0.5, 0.5, −0.5)", "least_direct_gap_eV": 0.74, "least_direct_gap_at": "zone-boundary point k = (0.5, 0.5, −0.5)", "band_gap_with_spin_orbit_eV": 0.28, "least_direct_gap_with_spin_orbit_eV": 0.51}, "ground_state": {"method": "r²SCAN+rVV10", "program": "dft", "energy_above_hull_meV_per_atom": 60, "band_gap_eV": 0.3, "band_gap_with_spin_orbit_eV": 0.07, "magnetic_order": "none"}, "notes_on_the_results": {"on_the_method": {"known_error": "In our tests on 27 semiconductors to which it gave under 1 eV, HSE06 missed the measured gap by 0.2 eV on average."}}, "run_times": {"this_property": ["HSE06 single point with band energies, 3 runs (8 atoms): from 21 s (30 k-points, bands at 7 k-points) to 30 s (54 k-points, bands at 6 k-points) on 16 vCPUs (AMD EPYC), summing to 76 s.", "HSE06+SOC single point with band energies, 2 runs (8 atoms, 45 k-points): 1.8 min (bands at 2 k-points) and 2.1 min (bands at 7 k-points) on 32 vCPUs (AMD EPYC).", "Together these used 2.4 vCPU-hours."]}}